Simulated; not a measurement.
{"formula": "Sc2AgSi2", "space_group": "P4/mbm", "property": "optical response and colour of a metal", "method": {"name": "r²SCAN", "program": "dft", "known_error": "In our tests on 21 metals, its reflectance near 633 nm missed the measured one by 4 percentage points in the median, but by 19 to 28 in copper, TiN and AuAl₂, and in an earlier test by 38 in VN."}, "notes": ["The spectrum is that of independent particles, without local fields or spin–orbit coupling. The free electrons' damping isn't calculated, but taken as 0.1 eV. The transitions between bands are smeared by 0.1 eV, and their lifetimes, which would smooth peaks and dips, are left out.", "A reflectance is a flat surface's at normal incidence, and the colour is that of its mirror reflection in daylight. They and ε are means over polarisations. The film is free-standing and has that mean ε, and the sunlight is AM1.5G. The sphere is far smaller than the wavelength, and a value for a range is a mean over photon energy. The dip is the lowest clear local minimum from 390 to 750 nm, and its place is only rough.", "r²SCAN puts the filled d bands of Ag too high, so any transitions from them begin too low, in a true metal by some tenths of an eV.", "The lowest plasmon is taken as the first energy at which ε₁ rises through zero with an ε₂ under 2, or under 5 if that zero is sharp. The strongest peak of energy loss can lie far higher. Over 8 eV ε₁ often grazes zero, so the plasmon can be many eV wide, and another zero could have counted. Its energy hasn't been tested against measurement."], "structure": {"cell": {"a": 6.66, "c": 4.013}, "sites": [["Sc", "4g", 0.1736, 0.6736, 0], ["Ag", "2b", 0, 0, 0.5], ["Si", "4h", 0.3757, 0.8757, 0.5]], "relaxed_in": "r²SCAN", "starting_structure": "a calculated one from the Alexandria database"}, "values": {"unscreened_plasma_energy_of_free_electrons_eV": 3.66, "least_unscreened_plasma_energy_over_polarisations_eV": 3.5, "polarisation_of_plasmon_and_onset": "none, as they are those of the mean ε", "lowest_plasmon_eV": 15.67, "interband_onset_eV": null, "reflectance_percent": {"450 nm": 48, "550 nm": 49, "633 nm": 47, "650 nm": 47}, "permittivity_at_633_nm": {"ε1": 4.0, "ε2": 17}, "dip_in_reflectance": {"wavelength_nm": 400, "reflectance_percent": 38}, "interband_ε2": {"0.5 eV": 40, "0.75 eV": 29, "1 eV": 25, "1.25 eV": 20, "1.5 eV": 18, "2 eV": 17, "3 eV": 9.4, "5 eV": 9.5}, "colour_CIELAB": {"L*": 75, "a*": 0, "b*": 1, "C*": 1}, "sunlight_absorbed_by_an_opaque_piece_percent": 49, "daylight_through_a_10_nm_film_percent": 28, "width_of_hyperbolic_range_eV": 0.0, "absorption_of_a_small_sphere_in_water_um2_per_um3": {"400 to 700 nm": 16, "700 to 1350 nm": 7.1}, "mean_interband_ε2_from_800_to_2500_nm": 25}, "ground_state": {"method": "r²SCAN", "program": "dft", "energy_above_hull_meV_per_atom": 34, "magnetic_order": "none"}, "notes_on_the_results": {"notes": ["The free electrons' plasma energy is 3.66 eV (3.7 across c and 3.5 along c). The mean ε₁ first rises through zero at 1.18 eV, but with an ε₂ of 22 that is too damped to count as a plasmon. The lowest zero that is sharp, or has little loss, is the plasmon at 15.67 eV.", "Up to 8 eV, the mean ε₂ of the transitions between bands has a local peak of 12 at 4.2 eV. It is already over 1 at 0.3 eV, the lowest energy that is looked at, so no onset is given. A clear window, in which it stays under 1 just above the plasmon, is looked for only where the plasmon lies under 5 eV.", "At 633 nm, by axis, ε is 2.5 + 21i across c and 6.9 + 9.7i along c. Depending on the polarisation, it reflects 53% across c and 36% along c, a contrast of 17 points.", "Between 0.5 and 5 eV, a small sphere of it in water absorbs with its most prominent peak at 3.00 eV, where its cross-section for each volume is 28 μm² per μm³ and ε is −1.2 + 9.0i for the polarisation that absorbs most. By 5 eV that cross-section has risen further, to 51. The sphere's plasmon needs ε₁ near −3.5 and a small ε₂.", "From 2.12 eV to 3.05 eV, ε₁ is negative for one polarisation and positive for another, and that is the widest of several such stretches. But to count as hyperbolic it has to be larger in size than ε₂ in both, and no such range is 0.05 eV wide. Within that stretch it comes nearest at 2.88 eV, where ε is −3.1 + 12i across c and 4.2 + 12i along c."]}, "run_times": {"this_property": ["r²SCAN single point with independent-particle optics (10 atoms, 350 k-points, 73 empty bands, k·p interpolation between the k-points): 15 min on 4 vCPUs (AMD EPYC)."]}}